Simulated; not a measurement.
{"formula": "LuNi2Sn", "space_group": "Fm-3m", "property": "Mössbauer parameters", "of": {"nucleus": "119Sn"}, "method": {"name": "r²SCAN", "program": "dft", "known_error": "In our tests its isomer shifts missed 27 measured ones by 0.12 mm/s on average, and its splittings were typically a quarter off, and too large for tin(II)."}, "notes": ["The parameters are for atoms at rest. Velocities are for the γ ray of 23.87 keV.", "The isomer shift is against CaSnO₃ or SnO₂, from the density at the nucleus by a straight line that is fitted to the measured shifts of 27 sites. How well it ranks similar crystals hasn't been tested.", "The values leave out spin–orbit coupling.", "The remaining notes are on the crystal's structure and ground state.", "A real form can lie above another if it is made at high pressure or temperature. DFT can also misrank two forms, as r²SCAN puts rutile above anatase, and hcp Co above bcc."], "caution": "The crystal's structure or ground state is in some doubt; see the notes after the results.", "values": {"sites": {"Sn": {"isomer_shift_mm_per_s": 1.34, "quadrupole_splitting_mm_per_s": 0}}}, "structure": {"cell": {"a": 6.342}, "sites": [["Lu", "4a", 0, 0, 0], ["Ni", "8c", 0.25, 0.25, 0.25], ["Sn", "4b", 0.5, 0.5, 0.5]], "relaxed_in": "r²SCAN", "starting_structure": "a measured one from the Crystallography Open Database"}, "ground_state": {"method": "r²SCAN", "program": "dft", "energy_above_hull_meV_per_atom": 40, "magnetic_order": "none"}, "notes_on_the_results": {"notes": ["By Löwdin's projections, Sn's valence shell holds 1.26 s and 3.17 p electrons. These counts move charge from anions to cations, so they compare only between sites with like neighbours, and to about 0.03 electron. In a few test crystals an s electron was worth about +3.6 mm/s of shift, and a p electron −0.4.", "The remaining notes are on the crystal's structure and ground state.", "The crystal lies 40 meV per atom above another structure of this formula, one from OQMD in space group P6_3/mmc."]}, "run_times": {"this_property": ["r²SCAN single point with electric field gradients, 2 runs (4 atoms): 23 s (18×18×18 k-mesh) and 43 s (25×25×25 k-mesh) on 4 vCPUs (AMD EPYC).", "r²SCAN single point (4 atoms, 15×15×15 k-mesh): 17 s on 4 vCPUs (AMD EPYC).", "Together these used 5.5 vCPU-minutes."]}}